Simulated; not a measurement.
{"formula": "Nb2Ga3Al3", "space_group": "P-4m2", "property": "Bader charges", "method": {"name": "r²SCAN, with Bader's analysis of the density", "program": "our DFT code", "known_error": "In our tests on over 100 crystals, our DFT code's and VASP's mean charges of an element differed by 0.01 e in the median, and by about 0.3 e at most, in perchlorates, where our DFT code's match a calculation with all the electrons."}, "notes": ["Sites are numbered by element in the order of the structure's list, and are given only where an element's atoms differ by 0.05 e or more.", "A Bader charge is not an oxidation state: in a salt it's usually smaller, and in an alloy it also counts how the atoms share the space.", "Our own script averages the atoms' charges, and gives any maximum of the density on a bond between two like atoms of a non-metal or metalloid to those atoms.", "Electrons between the atoms, as in an electride, count as an atom's unless the density has a maximum there."], "caution": "The crystal's structure or ground state is in some doubt; see the notes after the results.", "values": {"mean_charges_e": {"Nb": -0.04, "Ga": -0.62, "Al": 0.65}, "charges_of_unlike_sites_e": {"Ga1": -0.41, "Ga2": -0.41, "Ga3": -1.03, "Al1": 0.71, "Al2": 0.62}, "mean_basin_volumes_Å3": {"Nb": 18.5, "Ga": 17.4, "Al": 11.9}}, "structure": {"cell": {"a": 3.807, "c": 8.596}, "sites": [["Nb", "2g", 0, 0.5, 0.2496], ["Ga", "1a", 0, 0, 0], ["Ga", "1b", 0.5, 0.5, 0], ["Ga", "1c", 0.5, 0.5, 0.5], ["Al", "1d", 0, 0, 0.5], ["Al", "2g", 0, 0.5, 0.747]], "relaxed_in": "r²SCAN", "starting_structure": "a calculated one from the Materials Project"}, "ground_state": {"method": "r²SCAN", "program": "our DFT code", "energy_above_hull_meV_per_atom": 37, "magnetic_order": "none"}, "notes_on_the_results": {"notes": ["The remaining notes are on the crystal's structure and ground state.", "The ground state's bands, in r²SCAN, touch or overlap only slightly, and that functional can close a real gap."]}, "run_times": {"this_property": ["Our DFT code, r²SCAN single point with Bader charges (8 atoms, 648 k-points): 26 s on 4 vCPUs (AMD EPYC)."]}}